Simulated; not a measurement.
{"step": "Rh(CH2CHCH2)3* → Rh(CH2CHCH2)2* + CH2CHCH2*", "covered_by": "NH*, 14 in the cell, or 7.9 a nm²", "face": "Rh(211)", "about": "Part of a network of reactions for the thermal atomic layer deposition of Rh on itself. The slab was cut from the crystal at rev-vdW-DF2's lattice (a = 3.811 Å), and is 8.4 Å thick, with its lowest 50% of atoms held. It has (111) terraces three atoms wide, between (100) steps. In rev-vdW-DF2's tests of this slab with Cl, CO and an adatom, a finer k-mesh than the energies' moved an energy of adsorption by up to 0.02 eV (1.3%), a wider cell (where the site was the same) by 0.006 eV (0.4%), and more held layers by 0.03 eV (1.7%), where the percentages are of those energies' mean size. The clean slab has no moment in rev-vdW-DF2, but r²SCAN+rVV10 has a magnetic state that is 2 meV an atom lower, which isn't used.", "method": "Plane-wave PAW DFT in our DFT code. rev-vdW-DF2 made the structures and vibrations, from starts that learned potentials proposed, and r²SCAN+rVV10, optB88-vdW and RPBE are single points on those structures. optB88-vdW is close kin to rev-vdW-DF2, so their agreement shows little. RPBE has no dispersion, so it binds large fragments too weakly, to the slab and to each other. A star marks what is adsorbed. Energies are electronic, with no zero-point energy unless they say so. PET-MAD ran with D3 dispersion. The slab is Rh120, with its lowest 60 atoms held, in a cell of 1.78 nm² by 25 Å, with a dipole correction. Its k-mesh is 2×2 shifted for structures and 2×2 shifted for energies, which are extrapolated from a Gaussian smearing of 0.2 eV. Each energy had a search for lower electronic states. rev-vdW-DF2's also tested for a magnet, and the other methods have spin only where it found one. In a bond or a structure the slab's atoms are marked (s) and the layer's (l), and z is from the slab's highest atom under the layer alone. Atoms count as bonded within 1.22 times the sum of their covalent radii plus 0.1 Å, and hollows of different stacking aren't told apart. Wavenumbers are with the slab held still, so by the reduced mass the stretch of a bond to one of its atoms is too low, by up to about half where that atom is much the lighter. The layer is held still too, so the stretch of a heavy atom's bond to one of its light atoms can be several times too low. The layer's copies are spectators, and whatever the equation names is added to them. Every structure has that same count, which stay whole on the slab but are arranged anew, and its energy is taken against the layer alone, as its own search arranged it, which needn't be the lowest way. What is added can squeeze the spectators into the rest of a small cell, which can cost more than on a wide face at this coverage. Only a metal atom that is added, bare or in a complex, may bond to spectators, and not if one of its ligands is their like. Any other bond to one counts as another species, and so as another step. Whether such a layer would form, or last at a process's temperature, isn't tested here. Each reactant and product is at its lowest found, in a cell of its own with the whole layer. But Rh(CH2CHCH2)3* was sought by landing the free molecule, so a lower form may lie behind a barrier. A path may pass through such a form, and the values still count from the given one.", "the_layer_alone_in_rev-vdW-DF2": {"copies_by_their_bonds": {"N to 3 Rh": 10, "N to 4 Rh": 4}}, "search": "The learned potential PET-MAD began 32 scans, tried tops in 112 further arrangements of the spectators, and refined the lowest. Another search began from a low pose of Rh(CH2CHCH2)3* that DFT had relaxed. DFT tried only the lowest few paths, and a lower one may exist. Moves between sites, of the spectators too, are taken to be faster than the step.", "known_errors": ["Against 15 barriers of small molecules on Ru, Rh, Ir and NiAl, derived from measurements (three are those of functionals that match molecular beams, one of them RPBE), the mean absolute error was 0.41 eV (46% of the mean size) in rev-vdW-DF2, 0.50 (55%) in r²SCAN+rVV10, 0.35 (39%) in optB88-vdW and 0.16 (18%) in RPBE. On average rev-vdW-DF2 put the 7 from the gas 0.56 eV (77%) too low, the 5 splittings on the surface 0.29 eV (31%) too low and the 3 recombinations 0.28 eV (22%) too high. In rev-vdW-DF2, 29 differences between them of over 0.2 eV (0.87 on average) were 58% off, and 86% had the right sign. So rev-vdW-DF2 missed our pass mark (0.2 eV and 25%, with differences under 50% off and 85% right in sign). RPBE met it. Trends between faces are barely tested. No measured case had a halogen, a precursor or a large ligand, or was on Mo or a silicide.", "In all 26 whole reactions that were checked against tabulated enthalpies (of metal halides, carbonyls and RuO₄), all four methods put the way from the gaseous precursor to the film too far uphill, by a mean 1.6 to 1.9 eV a molecule (47% to 57% of the mean size). Their spread doesn't show this error, and how it's shared among the steps is unknown.", "That check is of clean faces. Among spectators only two values were checked, water's binding among O on Ru and CO's barrier to burning among O on Rh (with 0.44 of a layer, against the measured 0.5), and the mean absolute error was 0.18 eV (20% of the mean size) in rev-vdW-DF2, 0.33 (37%) in r²SCAN+rVV10, 0.18 (21%) in optB88-vdW and 0.27 (30%) in RPBE. These are too few for a pass.", "A lower arrangement may exist. A fragment that is no step's reactant has seldom had such a start.", "Of 161 random states and tops on covered faces, a search twice as long from another seed found one lower by over 0.1 eV for 29 (18%), by 1.12 eV at most, and only a higher one for 25. It found one for 1 of the 2 that had none.", "In 14 random cases with no spin in the narrower cells, VASP's r²SCAN+rVV10 gave the saddles' heights over their two ends within 0.008 eV of this program's on average (1.0% of their mean size), and 0.04 eV at worst."], "outcome": "The top is a saddle that was converged on DFT's forces, with a negative curvature along its mode. DFT relaxations from its two sides gave the structures before and after it. Those could stop at 0.05 eV/Å, so either may be a shelf and no true minimum.", "top_above_the_reactants_eV": {"covered": {"rev-vdW-DF2": 0.15, "r²SCAN+rVV10": 0.13, "optB88-vdW": 0.17, "RPBE": 0.19, "range": "0.06 eV, 37% of their mean size (0.04 eV without RPBE)"}}, "top_above_the_free_molecule_eV": {"covered": {"rev-vdW-DF2": -1.56, "r²SCAN+rVV10": -2.11, "optB88-vdW": -1.69, "RPBE": 1.21, "range": "3.32 eV, 202% of their mean size (0.55 eV without RPBE)", "signs": "differ, but only by RPBE's"}, "clean": {"rev-vdW-DF2": -4.11, "r²SCAN+rVV10": -4.77, "optB88-vdW": -3.97, "RPBE": -1.38}}, "entrance": "PET-MAD pressed the molecule through the layer onto the slab and lifted it off in several ways, and DFT relaxed only the highest point of the lowest one or two, with the height of its centre held and springs that keep its bonds from stretching far, which can raise it. A point whose layer then moved by over 0.8 Å is passed over, so the easiest way in may be lower. It lay 2.9 Å from the slab, and at -0.04 eV against the free molecule in rev-vdW-DF2. So no clear barrier over the gas was seen, but the potential may hide one further in.", "rates": {"about": "By transition-state theory, at kT/h over the highest in free energy of the top and the two sides, with no tunnelling, diffusion or count of equivalent paths. Where two fragments meet, a constant is per site, and is to be multiplied by both coverages. The adsorbate's atoms vibrate harmonically on a rigid slab, with imaginary modes and those under 50 cm⁻¹ raised to that, which understates the entropy of what is loosely bound. They leave out the layer's own vibrations and the entropy of its arrangements. The products apart have no energy here, so no rise to them is counted.", "°C": [200, 300, 400], "forward": {"rev-vdW-DF2_zero_point_change_to_the_top_eV": -0.03, "rev-vdW-DF2_prefactor_over_the_top_at_300_°C_per_s": "6.6e+12", "log10_rate_constant_per_s": {"rev-vdW-DF2": [11.4, 11.7, 11.9], "r²SCAN+rVV10": [11.7, 11.9, 12.1], "optB88-vdW": [11.2, 11.6, 11.8], "RPBE": [11.1, 11.4, 11.7], "range": [0.6, 0.5, 0.4], "range_without_RPBE": [0.5, 0.3, 0.3]}}, "from_the_gas": {"about": "Of an ideal gas that is trapped at every collision, and then either leaves or takes this step, on 15 sites a nm². It assumes a free way to where the path begins, which may be a ready hole in the layer, so the real chance may be orders of magnitude lower.", "collisions_per_site_and_s_at_10_Pa": [5400.0, 4900.0, 4500.0], "log10_chance_per_collision_if_the_way_in_is_free": {"rev-vdW-DF2": [0.0, 0.0, 0.0], "r²SCAN+rVV10": [0.0, 0.0, 0.0], "optB88-vdW": [0.0, 0.0, 0.0], "RPBE": [-19.9, -17.6, -15.9], "range": [19.9, 17.6, 15.9], "range_without_RPBE": [0.0, 0.0, 0.0]}}}, "in_rev-vdW-DF2": {"apart": {"Rh(CH2CHCH2)3*": "Rh to 5 Rh; C to 1 Rh (×6)"}, "along_the_path": {"before": {"eV_against_the_top_on_the_structures_mesh": -0.15, "parting_Rh1–C15_Å": 2.1, "bonded": "Rh to 5 Rh; C to 1 Rh (×6)"}, "top": {"eV_against_the_top_on_the_structures_mesh": 0.0, "parting_Rh1–C15_Å": 2.23, "bonded": "Rh to 5 Rh; C to 1 Rh (×6); C to 2 Rh"}, "after": {"eV_against_the_top_on_the_structures_mesh": -0.32, "parting_Rh1–C15_Å": 2.95, "bonded": "Rh to 5 Rh; C to 1 Rh (×7)"}}, "at_the_top": {"bonds_to_the_slab_Å": {"Rh1–Rh(s)": [2.59, 2.73, 2.73, 2.74, 2.8], "C5–Rh(s)": [2.28], "C7–Rh(s)": [2.12], "C10–Rh(s)": [2.08], "C13–Rh(s)": [2.27, 2.53], "C15–Rh(s)": [2.46], "C21–Rh(s)": [2.18], "C23–Rh(s)": [2.15]}, "own_bonds_Å": {"Rh1–C2": 2.2, "C2–C5": 1.48, "C5–C7": 1.42, "C10–C13": 1.45, "Rh1–C15": 2.23, "C13–C15": 1.46, "Rh1–C18": 2.12, "C18–C21": 1.47, "C21–C23": 1.41}, "bader_charge_e": -0.43, "bader_charges_e": {"Rh1": 0.28, "C2": -0.1, "C5": -0.06, "C7": -0.1, "C10": -0.09, "C13": -0.08, "C15": -0.13, "C18": -0.07, "C21": -0.09, "C23": -0.1}, "work_function_eV": {"the_layer_alone": 3.48, "with_it": 3.67}, "wavenumbers_cm-1": "159i 78 109 114 133 151 156 172 189 215 227 232 277 284 340 351 375 391 408 427 436 496 517 544 623 648 681 698 741 751 830 848 865 867 894 912 919 935 952 982 990 1001 1007 1024 1068 1156 1163 1171 1197 1200 1207 1338 1344 1360 1382 1398 1414 1423 1440 1464 2923 2931 2964 2971 2976 2978 2994 2998 3033 3052 3056 3058 3063 3082 3110", "to_the_nearest_spectators_Å": ["H3–H(l) 1.92", "H20–H(l) 2.15", "H6–N(l) 2.30"], "structure_Å": "Rh1 0.00 0.00 0.66; C2 1.77 0.26 1.95; H3 2.04 1.32 1.95; H4 1.31 0.01 2.92; C5 2.97 -0.60 1.80; H6 2.77 -1.66 1.92; C7 4.30 -0.19 2.11; H8 4.48 0.85 2.39; H9 4.99 -0.93 2.53; C10 -0.36 -4.05 1.54; H11 -0.45 -4.93 2.19; H12 0.67 -3.79 1.30; C13 -1.22 -2.93 1.82; H14 -2.16 -3.15 2.35; C15 -0.64 -1.61 2.07; H16 -1.17 -1.05 2.84; H17 0.43 -1.71 2.28; C18 -0.70 1.35 2.14; H19 -0.51 0.87 3.11; H20 -0.07 2.25 2.07; C21 -2.12 1.66 1.92; H22 -2.40 2.72 1.97; C23 -3.17 0.71 1.96; H24 -4.20 1.07 2.09; H25 -2.99 -0.30 2.31; Rh(s) -0.45 1.28 -1.71; Rh(s) 0.08 -1.33 -1.72; Rh(s) 1.93 0.38 -1.01; Rh(s) -1.95 -1.80 -0.01; Rh(s) -2.54 0.91 -0.09; Rh(s) 4.35 -0.40 -0.01; Rh(s) -1.44 -4.44 -0.20; H(l) 2.15 3.22 1.70; H(l) -0.58 3.97 0.88; N(l) 3.04 -3.43 0.48"}}, "notes": ["On the clean face, the reactants are still whole on both sides of the saddle, so it only changes how they're bound.", "In RPBE the reactant lies above the free molecule at this structure, so barriers and rates from that state mean little there."], "doubts": ["Some of these results are doubtful; see the notes after them."], "notes_on_the_results": {"doubts": ["In rev-vdW-DF2 1 of 5 starts of Rh(CH2CHCH2)3* didn't stay as they were. The lowest of those became Rh(CH2CHCH2)2* + CH2CHCH2*, 0.60 eV above the given state, which may be short-lived.", "In rev-vdW-DF2 2 of 4 starts of Rh(CH2CHCH2)3* on the clean face didn't stay as they were. The lowest of those became Rh(CH2CHCH2)2* + CH2CHCH2*, 0.73 eV below the given state, which may be short-lived.", "On PET-MAD 13 of 112 starts of Rh(CH2CHCH2)3* on the clean face broke up, so it may split as it lands. Its state is only the lowest that stayed whole."]}, "run_times": ["a search for a fragment's layers with the learned potential PET-MAD (200 atoms): 6,459 s on 16 vCPUs (Intel Xeon).", "anneals by molecular dynamics, and relaxations with a learned potential, and not DFT (148 atoms): 104 s on one shared H100.", "relaxations with a learned potential, and not DFT (148 atoms): 1 s on one shared H100.", "rev-vdW-DF2 relaxation of a slab in our DFT code, 4 runs (148 atoms): 178 to 219 s each on 16 vCPUs (AMD EPYC).", "rev-vdW-DF2 single point on a slab in our DFT code, with a search for lower electronic states, 3 runs (148 to 173 atoms): 102 to 937 s each on 16 vCPUs (AMD EPYC, Intel Xeon).", "a search for a fragment's poses with the learned potential PET-MAD (145 atoms): 4,305 s on 16 vCPUs (Intel Xeon).", "a search for a step's saddles with the learned potential PET-MAD, 3 runs (145 to 173 atoms): 2,985 to 5,220 s each on 16 vCPUs (AMD EPYC, Intel Xeon).", "a search for a fragment's poses among spectators with the learned potential PET-MAD (173 atoms): 3,968 s on 16 vCPUs (Intel Xeon).", "rev-vdW-DF2 search for a saddle and its ends in our DFT code, with the learned potential PET-MAD choosing the steps, 2 runs (173 atoms): 5,805 to 5,971 s each on 16 vCPUs (AMD EPYC, Intel Xeon).", "r²SCAN+rVV10 single point on a slab in our DFT code, with a search for lower electronic states, 2 runs (148 to 173 atoms): 322 to 412 s each on 16 vCPUs (AMD EPYC, Intel Xeon).", "optB88-vdW single point on a slab in our DFT code, with a search for lower electronic states, 2 runs (148 to 173 atoms): 117 to 218 s each on 16 vCPUs (AMD EPYC, Intel Xeon).", "RPBE single point on a slab in our DFT code, with a search for lower electronic states, 2 runs (148 to 173 atoms): 103 to 121 s each on 16 vCPUs (Intel Xeon).", "rev-vdW-DF2 force constants of an adsorbate by finite differences in our DFT code, 5 runs (173 atoms): 1,679 to 6,623 s each on 16 vCPUs (AMD EPYC, Intel Xeon)."]}